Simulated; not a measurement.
{"formula": "ZnIn2S4", "space_group": "R3m", "property": "effective masses", "method": {"name": "r²SCAN+rVV10 without spin–orbit coupling or phonons, as the bare bands' conductivity masses, averaged over each edge's carriers at 300 K", "program": "The DFT code and BoltzTraP2 26.3.1"}, "notes": ["A carrier's mass is the harmonic mean over directions.", "The distance to the next band is the least at one k-point, among the states within 0.1 eV of the edge.", "Spin–orbit coupling splits a degenerate valence top, and can make the holes' density-of-states mass lighter.", "Values are capped at 50 mₑ. A heavier mass is only rough, and the interpolation's noise can make it far too light.", "Coordinates of k are in the reciprocal axes of the conventional cell.", "The remaining notes are on the crystal's structure and ground state.", "A real form can lie above another if it is made at high pressure or temperature. DFT can also misrank two forms, as r²SCAN puts rutile above anatase, and hcp Co above bcc."], "caution": "Some of these results are doubtful; see the notes after them.", "structure": {"cell": {"a": 3.875, "c": 36.669}, "sites": [["Zn", "3a", 0, 0, 0], ["In", "3a", 0, 0, 0.2292], ["In", "3a", 0, 0, 0.4542], ["S", "3a", 0, 0, 0.092], ["S", "3a", 0, 0, 0.3473], ["S", "3a", 0, 0, 0.5207], ["S", "3a", 0, 0, 0.9299]], "relaxed_in": "r²SCAN+rVV10", "starting_structure": "a measured one from the Crystallography Open Database"}, "values": {"electron_mass_mₑ": 0.19, "electron_masses_by_direction_mₑ": {"in the ab plane": 0.2, "along c": 0.17}, "electron_density_of_states_mass_mₑ": 0.17, "effective_density_of_conduction_states_at_300_K_per_cm3": 1.8e+18, "conduction_bottom_at": "Γ", "distance_to_the_next_conduction_band_eV": 1.41, "hole_mass_mₑ": 0.81, "hole_masses_by_direction_mₑ": {"in the ab plane": 0.54, "along c": "over 50"}, "hole_density_of_states_mass_mₑ": 2.4, "effective_density_of_valence_states_at_300_K_per_cm3": 9.3e+19, "valence_top_at": "zone-boundary point k = (0, 0, 1.5)", "distance_to_the_next_valence_band_eV": 0.0}, "ground_state": {"method": "r²SCAN+rVV10", "program": "dft", "energy_above_hull_meV_per_atom": 79, "magnetic_order": "none"}, "notes_on_the_results": {"notes": ["The valence band comes within 0.02 eV of its top at Γ too.", "Holes, whose edge lies at the zone-boundary point k = (0, 0, 1.5): 0.54 mₑ in the ab plane and 400 along c, with a harmonic mean of 0.81. Their band comes within 0.02 eV of that edge at Γ, where the gap counts as direct. Their density-of-states mass, with all bands and valleys, is 2.40 mₑ. Two bands meet at the edge.", "The gap of these bands, 0.56 eV, is well under HSE06's with spin–orbit coupling, 1.09, so a light band's mass is probably too light.", "The remaining notes are on the crystal's structure and ground state.", "The crystal lies 79 meV per atom above another structure of this formula, one from the Materials Project in space group Fd-3m.", "At its size, the gap in r²SCAN+rVV10 is typically 20 to 40% too narrow, by our tests, and can be under half the real one."], "on_the_method": {"known_error": "These bands' gap is far from HSE06's, which our tests don't cover, and a light band's mass can then be off by a factor of two or more."}}, "run_times": {"this_property": ["r²SCAN+rVV10 single point with band energies, 4 runs (7 atoms, 128 k-points): from 8 s (bands at 1 k-point) to 17 s (bands at 109 k-points) on 4 vCPUs (AMD EPYC), summing to 52 s.", "r²SCAN+rVV10 single point with band energies, 3 runs (7 atoms, 128 k-points): from 9 s (bands at 168 k-points) to 12 s (bands at 320 k-points) on 16 vCPUs (AMD EPYC), summing to 32 s.", "BoltzTraP2, band interpolation and Boltzmann transport (7 atoms, 3 bands, 390 irreducible k-points): 24 s on 4 vCPUs (AMD EPYC).", "Together these used 14 vCPU-minutes."]}}